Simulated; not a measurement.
{"material": "amorphous ZrO₂", "defect": "interstitial Mg", "method": "These results are calculated by density functional theory, in the hybrid HSE06 unless a key names another functional. The film is modelled by 6 periodic cells, with no surface, which were chosen from 12 for a low energy and a wide gap. First the learned potential PET-MAD-S 1.6 quenched them from the melt at about 70 K/ps, with springs to keep hot anions from pairing. r²SCAN then aged each by keeping whichever of over 100 local disturbances lowered it, and r²SCAN+rVV10 relaxed it to zero stress. Plain r²SCAN then relaxed its atoms once more. Each site is a random hollow of a cell. The film only relaxes about the defect, and isn't melted or annealed with it, so an impurity that was there during growth may be bonded otherwise. The search can move the defect by a bond or more, and to another place at each charge. Our plane-wave PAW DFT code relaxed each charge at fixed volume and spin, first in r²SCAN (500 eV) from distorted starts and from the neighbouring charges' structures, and then in HSE06 (450 eV) from the best of those, at Γ. Spin–orbit coupling and zero-point motion are left out. Charged cells have Kumagai and Oba's correction, and vertical levels that of Gake et al., both in our own code, with the film's dielectric constants from perturbation theory in r²SCAN, at Γ in one to three of its cells.", "known_error": "In our tests, mostly on vacancies, H and main-group guests in oxides and nitrides, a site's thermodynamic level in HSE06 moved by 0.05 eV in VASP at the same structures (root mean square), by 0.2 in a cell four times as large, and by 0.2 with 60% more starts, which moved a mean of six sites by 0.1. Most hardly moved, and a few by 1 eV or more. Those starts moved HSE06's vertical levels by 0.4 eV, and formation energies in both HSE06 and r²SCAN by 0.2, apart from two sites in Si₃N₄. Where we compared them, HSE06's gaps of such cells lay from about 1.5 eV under measured ones (SiO₂ and AlN) to about 1 over (Nb₂O₅), so whether a level near an edge is in a real film's gap isn't settled.", "check_against_measurements": "In HSE06, eleven vertical levels in amorphous oxides were 0.9 eV from measured absorption, photoemission and detrapping energies (root mean square), which misses our bar of 0.6, though an absorption also has the attraction that these leave out. The error in a change was 1.2 eV, against 2.1 for predicting none. HSE06's thermodynamic levels in two silicate glasses failed against redox potentials in melts: under 80% of pairs were in order, and changes were worse than predicting none. A melt compensates each charge and these cells don't, and the errors follow the defect's charge, by about 1 eV for each unit.", "definitions": "A level is the Fermi level at which two relaxed charges are equal in energy, whatever barrier lies between them. A vertical level keeps the atoms of its first charge, and has no attraction between electron and hole. Each method's edges are its own highest filled and lowest empty levels of the same cell with nothing added. They can be tail states, and they and the film's own traps can lie on the miscoordinated atoms that a fast quench leaves. U is the level at which a charge gains an electron less that at which it loses one. It is given only at sites where every carrier is on or beside the defect, and the spin on the Mg changes in both steps with no bond between anions made or broken, so its mean needn't be the difference of the mean levels. A carrier counts as spread if under about half of it lies in a sphere of 15 atoms' volume. So small a cell can't hold a shallow, hydrogen-like state. A state with no unpaired electron is spin-restricted. Each method has its own state of each charge, which is the lowest that it found, except that one with a spread carrier has to be 0.7 eV lower to count, and one with a carrier trapped elsewhere 0.5 eV. Charges that weren't tried can be lower, as the film itself can trap further carriers. A bond is any contact within 0.45 Å of the covalent radii's sum that no third atom bridges at over 80°. Formation energies have the Fermi level at the method's own valence edge, and exchange atoms with hcp Mg. They leave out what the glass itself gained, where undoing the defect shows a gain. If the Mg held all the change, its formal valence would be the charge. An atom's spin or share is that in its Voronoi cell.", "charges_tried": ["+2", "+1", "0"], "site": "1 of 6", "place_angstrom": [1.7, 0.13, 8.6], "the_host_cells_atoms_by_number_of_bonds_in_r2scan": {"O": {"2": 1, "3": 48, "4": 23}, "Zr": {"5": 1, "6": 12, "7": 23}}, "structure_before_relaxing_made_from_the_r2scan_host": {"lattice_angstrom": [[10.781, -0.243, 0.271], [-0.239, 11.402, 0.036], [0.272, 0.034, 10.858]], "positions_angstrom": {"O1": [11.08, 0.84, 10.55], "O2": [0.97, 1.37, 7.25], "O3": [10.12, 6.13, 8.56], "O4": [5.57, 4.63, 1.1], "O5": [1.54, 9.35, 1.35], "O6": [9.0, 8.12, 9.72], "O7": [5.75, 11.24, 7.45], "O8": [2.54, 5.81, 5.42], "O9": [9.94, 6.13, 0.72], "O10": [10.01, 3.56, 1.99], "O11": [0.52, 10.02, 9.43], "O12": [8.1, 4.27, 5.64], "O13": [11.04, 8.69, 3.85], "O14": [5.45, 4.95, 3.89], "O15": [10.36, 9.97, 7.36], "O16": [4.99, 7.62, 0.93], "O17": [-0.52, 7.84, 6.15], "O18": [5.62, 1.86, 1.36], "O19": [8.41, 4.07, 10.84], "O20": [6.07, 11.73, 3.92], "O21": [2.15, 5.17, 8.2], "O22": [10.06, 2.67, 4.63], "O23": [7.68, 6.67, 6.72], "O24": [0.89, 3.88, 10.21], "O25": [4.41, 1.62, 6.08], "O26": [2.54, 5.73, 0.32], "O27": [3.29, 10.88, 4.7], "O28": [9.12, -0.2, 4.6], "O29": [1.23, 0.35, 2.14], "O30": [2.76, -0.11, 10.47], "O31": [3.28, 3.02, 0.6], "O32": [5.83, 7.79, 3.59], "O33": [5.27, 1.02, 9.83], "O34": [-0.43, 5.56, 4.37], "O35": [0.93, 6.89, 2.11], "O36": [8.14, 5.87, 2.97], "O37": [4.39, 6.22, 8.71], "O38": [1.71, 8.08, 8.19], "O39": [9.53, 9.22, 1.45], "O40": [6.79, 6.54, 9.44], "O41": [3.18, 8.34, 5.77], "O42": [7.19, 1.91, 5.92], "O43": [7.02, 2.24, 8.62], "O44": [8.09, 4.61, 8.17], "O45": [1.83, 4.36, 2.76], "O46": [7.95, 9.43, 6.35], "O47": [5.34, 3.95, 9.29], "O48": [3.11, 2.7, 8.68], "O49": [8.62, 0.52, 7.54], "O50": [9.14, 12.41, 2.06], "O51": [3.34, 8.42, 10.37], "O52": [5.46, 3.86, 6.73], "O53": [7.6, 7.27, 0.99], "O54": [1.35, 13.51, 4.16], "O55": [4.26, 8.84, 8.1], "O56": [7.71, 1.47, 0.09], "O57": [8.6, 8.17, 4.15], "O58": [2.2, 3.26, 6.22], "O59": [4.01, -0.4, 2.04], "O60": [6.9, -1.09, 1.78], "O61": [2.76, 11.06, 7.49], "O62": [4.19, 2.66, 3.62], "O63": [8.66, 10.75, 9.94], "O64": [9.89, 2.33, 8.91], "O65": [3.8, 6.16, 2.57], "O66": [6.35, 9.64, 9.93], "O67": [5.17, 6.74, 6.21], "O68": [7.3, 2.79, 3.3], "O69": [0.91, -0.24, 4.74], "O70": [3.38, 8.62, 3.16], "O71": [10.54, 3.9, 6.92], "O72": [5.75, 9.67, 5.21], "Zr73": [6.19, 6.28, 2.16], "Zr74": [4.95, 2.17, 7.93], "Zr75": [7.76, 9.18, 0.33], "Zr76": [7.16, 0.15, 9.12], "Zr77": [3.02, 6.83, 7.28], "Zr78": [8.75, 6.02, 10.06], "Zr79": [9.77, 7.43, 2.54], "Zr80": [0.27, 10.77, 0.55], "Zr81": [10.62, 0.96, 3.77], "Zr82": [2.57, 9.82, 9.11], "Zr83": [2.13, -1.22, 3.24], "Zr84": [5.73, 3.05, 4.8], "Zr85": [5.13, 9.99, 3.16], "Zr86": [10.4, 0.12, 8.64], "Zr87": [6.22, 5.5, 7.68], "Zr88": [3.86, 4.08, 2.33], "Zr89": [1.07, 3.33, 8.03], "Zr90": [9.64, 2.4, 0.26], "Zr91": [5.27, 7.92, 9.79], "Zr92": [7.38, -0.11, 5.74], "Zr93": [3.96, 6.89, 4.46], "Zr94": [7.01, 7.96, 5.35], "Zr95": [8.51, 2.8, 7.26], "Zr96": [2.76, 7.63, 1.37], "Zr97": [10.51, 8.19, 8.39], "Zr98": [3.4, 4.5, 9.7], "Zr99": [1.14, 4.1, 4.72], "Zr100": [0.68, 5.1, 1.08], "Zr101": [4.07, 1.07, 11.47], "Zr102": [4.12, 10.05, 6.43], "Zr103": [8.82, 4.11, 3.72], "Zr104": [6.63, 3.13, 10.69], "Zr105": [2.4, 1.22, 5.74], "Zr106": [7.3, 1.0, 2.21], "Zr107": [9.49, 5.68, 6.56], "Zr108": [9.9, 9.42, 5.4], "Mg109": [1.7, 0.13, 8.6]}}, "gap_in_hse06_ev": 5.28, "gap_in_r2scan_ev": 4.11, "levels": [{"charges": "+2/+1", "above_valence_edge_in_hse06_ev": 4.59, "below_conduction_edge_in_hse06_ev": 0.69, "above_valence_edge_in_r2scan_ev": 3.71, "notes_on_hse06": ["Here a carrier lies mainly on the film's atoms beyond the defect's first neighbours at charge +1, in a trap that the film has anyway or that the defect made."]}, {"charges": "+1/0", "above_valence_edge_in_hse06_ev": 4.83, "below_conduction_edge_in_hse06_ev": 0.45, "above_valence_edge_in_r2scan_ev": 3.91, "notes_on_hse06": ["Here a carrier lies mainly on the film's atoms beyond the defect's first neighbours at charge +1 and 0, in a trap that the film has anyway or that the defect made."]}], "states_in_hse06": [{"charge": "+2", "unpaired_electrons": 0, "lowest_of_the_charges_tried_at_fermi_levels": "below 4.59 eV", "formation_energy_in_r2scan_ev": -6.6, "correction_included_in_hse06_ev": 0.53, "bonds_of_the_added_Mg": "O at 1.92, O at 1.93, O at 2.00, O at 2.03, O at 2.14 Å", "unpaired_electrons_tried_in_either_method": [0], "starts": {"HSE06": 1, "r²SCAN": 7}, "largest_force_ev_per_angstrom": 0.011, "relaxed_positions_of_atoms_that_moved_over_0.15_angstrom": {"O1": [11.24, 0.84, 10.44], "O2": [1.06, 1.36, 7.46], "O14": [5.96, 5.33, 4.07], "O22": [10.18, 2.72, 4.52], "O25": [4.19, 1.31, 6.35], "O26": [2.64, 5.52, 0.46], "O27": [3.14, 10.87, 4.82], "O36": [8.35, 5.9, 2.86], "O42": [6.96, 1.95, 6.05], "O50": [9.25, 12.34, 1.97], "O51": [3.31, 8.09, 10.42], "O61": [2.64, 10.9, 7.8], "O62": [4.33, 3.12, 3.76], "O65": [3.86, 6.09, 2.71], "Zr74": [5.09, 2.23, 7.85], "Zr82": [2.51, 9.52, 9.31], "Zr84": [6.0, 3.44, 4.75], "Zr86": [10.26, 0.09, 8.59], "Zr88": [3.71, 4.1, 2.2], "Zr89": [0.97, 3.47, 7.97], "Zr101": [4.21, 0.99, 11.56], "Zr102": [4.04, 10.16, 6.56], "Mg109": [2.27, 0.98, 9.01]}}, {"charge": "+1", "unpaired_electrons": 1, "carriers": "some trapped elsewhere in the film", "lowest_of_the_charges_tried_at_fermi_levels": "above 4.59 eV and below 4.83 eV", "formation_energy_in_r2scan_ev": -2.89, "correction_included_in_hse06_ev": 0.27, "bonds_of_the_added_Mg": "O at 1.93, O at 1.93, O at 2.00, O at 2.03, O at 2.13 Å", "atoms_with_most_spin": [{"atom": "Zr76", "spin": 0.42, "from_the_added_atom_angstrom": 5.0, "bonds": "O at 2.14, O at 2.15, O at 2.17, O at 2.18, O at 2.18, O at 2.29, O at 2.45 Å"}, {"atom": "Zr86", "spin": 0.11, "from_the_added_atom_angstrom": 3.0, "bonds": "O at 2.02, O at 2.02, O at 2.05, O at 2.09, O at 2.23, O at 2.27, O at 2.49 Å"}, {"atom": "Zr75", "spin": 0.11, "from_the_added_atom_angstrom": 5.9, "bonds": "O at 2.03, O at 2.05, O at 2.10, O at 2.11, O at 2.12, O at 2.17 Å"}], "other_minima": [{"uncorrected_energy_over_this_in_hse06_ev": 0.1, "unpaired_electrons": 1}], "unpaired_electrons_tried_in_either_method": [1], "starts": {"HSE06": 4, "r²SCAN": 12}, "largest_force_ev_per_angstrom": 0.04, "relaxed_positions_of_atoms_that_moved_over_0.15_angstrom": {"O1": [11.25, 0.85, 10.44], "O2": [1.07, 1.37, 7.45], "O14": [5.97, 5.3, 4.06], "O22": [10.16, 2.71, 4.52], "O25": [4.18, 1.31, 6.33], "O26": [2.65, 5.51, 0.46], "O27": [3.14, 10.85, 4.81], "O36": [8.35, 5.9, 2.86], "O42": [6.95, 1.96, 6.05], "O50": [9.24, 12.33, 1.97], "O51": [3.32, 8.06, 10.42], "O61": [2.63, 10.9, 7.8], "O62": [4.32, 3.1, 3.75], "O65": [3.85, 6.09, 2.72], "Zr74": [5.13, 2.17, 7.84], "Zr82": [2.53, 9.52, 9.32], "Zr84": [5.99, 3.42, 4.74], "Zr86": [10.23, 0.13, 8.6], "Zr88": [3.72, 4.1, 2.19], "Zr89": [0.99, 3.47, 7.96], "Zr101": [4.22, 0.99, 11.55], "Zr102": [4.05, 10.18, 6.58], "Mg109": [2.26, 0.98, 9.01]}}, {"charge": "0", "unpaired_electrons": 2, "carriers": "some trapped elsewhere in the film", "lowest_of_the_charges_tried_at_fermi_levels": "above 4.83 eV", "formation_energy_in_r2scan_ev": 1.02, "bonds_of_the_added_Mg": "O at 1.92, O at 1.93, O at 2.00, O at 2.05, O at 2.09 Å", "atoms_with_most_spin": [{"atom": "Zr76", "spin": 0.42, "from_the_added_atom_angstrom": 5.0, "bonds": "O at 2.15, O at 2.17, O at 2.20, O at 2.21, O at 2.23, O at 2.26, O at 2.27 Å"}, {"atom": "Zr106", "spin": 0.3, "from_the_added_atom_angstrom": 6.5, "bonds": "O at 2.05, O at 2.12, O at 2.14, O at 2.15, O at 2.22, O at 2.23 Å"}, {"atom": "Zr90", "spin": 0.27, "from_the_added_atom_angstrom": 4.0, "bonds": "O at 2.14, O at 2.14, O at 2.19, O at 2.20, O at 2.27, O at 2.27, O at 2.30 Å"}, {"atom": "Zr86", "spin": 0.13, "from_the_added_atom_angstrom": 2.9, "bonds": "O at 2.02, O at 2.04, O at 2.06, O at 2.10, O at 2.21, O at 2.24, O at 2.55 Å"}], "other_minima": [{"uncorrected_energy_over_this_in_hse06_ev": 0.0, "unpaired_electrons": 0}], "unpaired_electrons_tried_in_either_method": [0, 2], "starts": {"HSE06": 2, "r²SCAN": 20}, "largest_force_ev_per_angstrom": 0.027, "relaxed_positions_of_atoms_that_moved_over_0.15_angstrom": {"O1": [11.24, 0.84, 10.42], "O2": [1.1, 1.38, 7.44], "O26": [2.6, 5.59, 0.41], "O27": [3.13, 10.9, 4.88], "O42": [7.01, 1.94, 6.0], "O50": [9.31, 12.19, 1.93], "O51": [3.34, 8.18, 10.42], "O61": [2.79, 11.04, 7.79], "O63": [8.78, 10.66, 9.95], "Zr74": [5.1, 2.16, 7.86], "Zr82": [2.57, 9.59, 9.28], "Zr86": [10.23, 0.16, 8.58], "Zr89": [0.97, 3.48, 7.98], "Zr101": [4.21, 1.04, 11.59], "Mg109": [2.23, 1.01, 9.05]}}]}